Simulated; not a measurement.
{"formula": "YRh5In4", "space_group": "P4/mmm", "property": "Bader charges", "method": {"name": "r²SCAN, with Bader's analysis of the density", "program": "our DFT code", "known_error": "In our tests on over 100 crystals, our DFT code's and VASP's mean charges of an element differed by 0.01 e in the median, and by about 0.3 e at most, in perchlorates, where our DFT code's match a calculation with all the electrons."}, "notes": ["Sites are numbered by element in the order of the structure's list, and are given only where an element's atoms differ by 0.05 e or more.", "A Bader charge is not an oxidation state: in a salt it's usually smaller, and in an alloy it also counts how the atoms share the space.", "Our own script averages the atoms' charges, and gives any maximum of the density on a bond between two like atoms of a non-metal or metalloid to those atoms.", "Electrons between the atoms, as in an electride, count as an atom's unless the density has a maximum there."], "structure": {"cell": {"a": 3.278, "c": 15.928}, "sites": [["Y", "1a", 0, 0, 0], ["Rh", "1d", 0.5, 0.5, 0.5], ["Rh", "2h", 0.5, 0.5, 0.1098], ["Rh", "2h", 0.5, 0.5, 0.3046], ["In", "2g", 0, 0, 0.2061], ["In", "2g", 0, 0, 0.402]], "relaxed_in": "r²SCAN", "starting_structure": "a calculated one from the Alexandria database"}, "values": {"mean_charges_e": {"Y": 1.6, "Rh": -0.84, "In": 0.65}, "charges_of_unlike_sites_e": {"Rh1": -0.68, "Rh2": -1.08, "Rh3": -0.68, "In1": 0.62, "In2": 0.68}, "mean_basin_volumes_Å3": {"Y": 13.7, "Rh": 19.2, "In": 15.3}}, "ground_state": {"method": "r²SCAN", "program": "our DFT code", "energy_above_hull_meV_per_atom": 67, "magnetic_order": "none"}, "run_times": {"this_property": ["Our DFT code, r²SCAN single point with Bader charges (10 atoms, 484 k-points): 14 s on 4 vCPUs (AMD EPYC)."]}}